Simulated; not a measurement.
{"formula": "Ba2Sr4Bi3O2", "space_group": "I4/mmm", "property": "plasma frequency and Fermi velocity", "method": {"name": "r²SCAN+rVV10", "program": "The DFT code and BoltzTraP2 26.3.1", "known_error": "In our tests on 28 metals, its plasma frequencies missed the measured ones by 13% in the median and were mostly too high, most of all in the magnets Fe and FeSn, at 1.7 and 2.6 times the measured."}, "notes": ["BoltzTraP2 interpolated the bands from 157 irreducible k-points. The sums over the Fermi surface are at 300 K, without spin–orbit coupling. The plasma frequency is Drude's, unscreened. All electrons are taken to have one mean free path λ, which isn't calculated. Correlations that make electrons heavier are left out."], "structure": {"cell": {"a": 5.083, "c": 27.564}, "sites": [["Ba", "4e", 0, 0, 0.3082], ["Sr", "8g", 0, 0.5, 0.0824], ["Bi", "2a", 0, 0, 0], ["Bi", "4e", 0, 0, 0.1723], ["O", "4e", 0, 0, 0.401]], "relaxed_in": "r²SCAN+rVV10", "starting_structure": "a calculated one from the Alexandria database"}, "values": {"plasma_frequency_eV": 1.81, "rms_fermi_velocity_1e5_m_per_s": 2.83, "resistivity_times_mean_free_path_1e-16_ohm_m2": 49.1, "lowest_plasma_frequency_eV": 0.75, "highest_plasma_frequency_eV": 2.15, "resistivity_times_mean_free_path_along_best_axis_1e-16_ohm_m2": 34.7, "resistivity_times_mean_free_path_along_worst_axis_1e-16_ohm_m2": 287}, "ground_state": {"method": "r²SCAN+rVV10", "program": "dft", "energy_above_hull_meV_per_atom": 91, "magnetic_order": "none"}, "notes_on_the_results": {"notes": ["The plasma frequency is 2.15 eV in the ab plane and 0.75 along c, with a root mean square of 1.81. On their own k-mesh, these sums have 0.50 states per eV and atom at the Fermi level.", "The resistivity times λ is 34.7 × 10⁻¹⁶ Ω m² in the ab plane and 287 along c, with a harmonic mean of 49.1.", "The remaining notes are on the crystal's structure and ground state.", "Spin–orbit coupling takes the ground state's density of states at the Fermi level from 0.49 to 0.34 per eV per atom."]}, "run_times": {"this_property": ["r²SCAN+rVV10 single point with band energies, 5 runs (11 atoms, 128 k-points): from 9 s (bands at 30 k-points) to 42 s (bands at 320 k-points) on 16 vCPUs (AMD EPYC), summing to 1.9 min.", "BoltzTraP2, band interpolation and Boltzmann transport, 3 runs (11 atoms, 7 bands): from 4 s (30 irreducible k-points) to 4 s (157 irreducible k-points) on 4 vCPUs (Intel Xeon), summing to 12 s.", "Together these used 31 vCPU-minutes."]}}